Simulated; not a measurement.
{"formula": "Ca2Ru2C3", "space_group": "P2_1/c", "property": "optical response and colour of a metal", "method": {"name": "r²SCAN", "program": "dft", "known_error": "In our tests on 21 metals, its reflectance near 633 nm missed the measured one by 4 percentage points in the median, but by 19 to 28 in copper, TiN and AuAl₂, and in an earlier test by 38 in VN."}, "notes": ["The spectrum is that of independent particles, without local fields or spin–orbit coupling. The free electrons' damping isn't calculated, but taken as 0.1 eV. The transitions between bands are smeared by 0.1 eV, and their lifetimes, which would smooth peaks and dips, are left out.", "A reflectance is a flat surface's at normal incidence, and the colour is that of its mirror reflection in daylight. They and ε are means over polarisations. The film is free-standing and has that mean ε, and the sunlight is AM1.5G. The sphere is far smaller than the wavelength, and a value for a range is a mean over photon energy.", "The lowest plasmon is taken as the first energy at which ε₁ rises through zero with an ε₂ under 2, or under 5 if that zero is sharp. The strongest peak of energy loss can lie far higher. Over 8 eV ε₁ often grazes zero, so the plasmon can be many eV wide, and another zero could have counted. Its energy hasn't been tested against measurement."], "structure": {"cell": {"a": 5.801, "b": 5.902, "c": 6.724, "beta": 119.57}, "sites": [["Ca", "4e", 0.1836, 0.112, 0.4212], ["Ru", "4e", 0.335, 0.5962, 0.5651], ["C", "2a", 0, 0, 0], ["C", "4e", 0.3876, 0.6685, 0.2968]], "relaxed_in": "r²SCAN", "starting_structure": "a calculated one from the Alexandria database"}, "values": {"unscreened_plasma_energy_of_free_electrons_eV": 2.82, "least_unscreened_plasma_energy_over_polarisations_eV": 2.13, "polarisation_of_plasmon_and_onset": "in the direction in which the crystal conducts best", "lowest_plasmon_eV": 12.07, "interband_onset_eV": null, "reflectance_percent": {"450 nm": 44, "550 nm": 44, "633 nm": 48, "650 nm": 48}, "permittivity_at_633_nm": {"ε1": 5.9, "ε2": 18}, "interband_ε2": {"0.5 eV": 30, "0.75 eV": 22, "1 eV": 14, "1.25 eV": 13, "1.5 eV": 15, "2 eV": 17, "3 eV": 13, "5 eV": 7.3}, "colour_CIELAB": {"L*": 73, "a*": 2, "b*": 1, "C*": 3}, "sunlight_absorbed_by_an_opaque_piece_percent": 53, "daylight_through_a_10_nm_film_percent": 29, "width_of_hyperbolic_range_eV": 0.0, "absorption_of_a_small_sphere_in_water_um2_per_um3": {"400 to 700 nm": 15, "700 to 1350 nm": 5.9}, "mean_interband_ε2_from_800_to_2500_nm": 17}, "ground_state": {"method": "r²SCAN", "program": "dft", "energy_above_hull_meV_per_atom": 105, "magnetic_order": "none"}, "notes_on_the_results": {"notes": ["The free electrons' plasma energy is 2.82 eV (3.5 along b, 2.6 at 14° from a and 2.1 at 15° from c). The plasmon is given for light polarised in the direction in which the crystal conducts best. That polarisation's ε₁ first rises through zero at 1.06 eV, but with an ε₂ of 13 that is too damped to count as a plasmon. The lowest zero that is sharp, or has little loss, is the plasmon at 12.07 eV.", "Up to 8 eV, the mean ε₂ of the transitions between bands has a local peak of 18 at 1.8 eV. For light polarised in the direction in which the crystal conducts best, the ε₂ of the transitions between bands is already over 1 at 0.3 eV, the lowest energy that is looked at, so no onset is given. A clear window, in which it stays under 1 just above the plasmon, is looked for only where the plasmon lies under 5 eV.", "At 633 nm, depending on the polarisation, the reflectance runs from 44 to 52%, a contrast of 8 points.", "The absorption of a small sphere of it in water has no strong, clear peak between 0.5 and 5 eV, but rises to 53 μm² per μm³ by 5 eV. The sphere's plasmon needs ε₁ near −3.5 and a small ε₂.", "From 3.06 eV to 8 eV, the highest that is looked at, ε₁ is negative for one polarisation and positive for another, and that is the widest of several such stretches. But to count as hyperbolic it has to be larger in size than ε₂ in both, and no such range is 0.05 eV wide. Within that stretch it comes nearest at 5.28 eV, where ε is −4.5 + 8.9i at 28° from a and 2.4 + 6.3i along b."]}, "run_times": {"this_property": ["r²SCAN single point with independent-particle optics (14 atoms, 300 k-points, 150-point k-mesh for the optics, 167 bands, k·p interpolation between the k-points): 45 s on 16 vCPUs (AMD EPYC)."]}}